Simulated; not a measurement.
{"formula": "Al2BiAs", "space_group": "I-42d", "property": "band gap under pressure", "method": {"name": "r²SCAN+rVV10, from cells of slightly less and more volume with the shape and atoms relaxed, at 0 K", "program": "dft", "known_error": "In our tests of r²SCAN on nine mostly stiff crystals without moments, the gap's dE/d ln V was on average 1.0 eV from the measured one and its dE/dP 7 meV per GPa, though a soft crystal's error per GPa can be many times that."}, "notes": ["The slopes leave out spin–orbit coupling, which can change them.", "The remaining notes are on the crystal's structure and ground state.", "Without spin–orbit coupling, the gap in r²SCAN+rVV10 of a compound of Pb, Bi or Po can be far wider than the real one, as it is in PbTe and Bi₂Te₃.", "With spin–orbit coupling a gap in r²SCAN+rVV10 is usually too narrow, so it needn't be nearer the real one than the gap without."], "caution": "Some of these results are doubtful; see the notes after them.", "values": {"gap_slope_with_pressure_meV_per_GPa": null, "gap_slope_with_log_volume_eV": null, "least_direct_gap_slope_with_log_volume_eV": null, "hydrostatic_bulk_modulus_GPa": 60.3}, "structure": {"cell": {"a": 6.004, "c": 11.914}, "sites": [["Al", "8d", 0.2852, 0.25, 0.125], ["Bi", "4a", 0, 0, 0], ["As", "4b", 0, 0, 0.5]], "relaxed_in": "r²SCAN+rVV10", "starting_structure": "a calculated one from the Alexandria database"}, "ground_state": {"method": "r²SCAN+rVV10", "program": "dft", "energy_above_hull_meV_per_atom": 44, "band_gap_eV": 1.21, "band_gap_with_spin_orbit_eV": 0.91, "magnetic_order": "none"}, "notes_on_the_results": {"notes": ["With 2% less and more volume (steps of 0.02 in ln V), and the shape and atoms relaxed, the pressure changes by +1.26 and −1.15 GPa, which is a bulk modulus of 60.3 GPa. Each 1% of volume changes a by 0.34% and c by 0.33%.", "The r²SCAN+rVV10 gap changes by +19 meV when squeezed and by −154 meV when stretched. Those make no single slope. The squeezed side alone gives a dE/d ln V of −0.93 eV and the stretched side −7.72, and neither counts as a result.", "The least direct gap changes by +19 meV when squeezed and by −154 meV when stretched. Those make no single slope. The squeezed side alone gives a dE/d ln V of −0.93 eV and the stretched side −7.72, and neither counts as a result."]}, "run_times": {"this_property": ["r²SCAN+rVV10 relaxation in a fixed cell, 5 runs (8 atoms, 200 k-points): from 5 s (1 step) to 10 s (3 steps) on 16 vCPUs (AMD EPYC), summing to 34 s.", "r²SCAN+rVV10 single point with band energies, 3 runs (8 atoms, 75 k-points, bands at 37 k-points): 13 to 21 s each on 4 vCPUs (Intel Xeon), summing to 47 s.", "Together these used 12 vCPU-minutes."]}}